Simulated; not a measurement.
{"formula": "V3Cr2Ni", "space_group": "P4/mmm", "property": "orbital make-up of the electronic states", "method": {"name": "r²SCAN, with Löwdin's projections of the states", "program": "our DFT code", "known_error": "In our tests on 61 crystals, our DFT code and VASP agreed within 0.05 eV on a centre and 1 point on a share nine times in ten, but another choice of orbitals often changes a share by 10 to 60% of itself, and typically moves a centre by 0.1 eV, or by 0.3 for an early metal's d and 0.7 for a metal's p."}, "notes": ["Our DFT code projects the states on free atoms' orbitals, made orthogonal by Löwdin's method, and our own script averages over energy, so counts and shares are approximate.", "A shell's centre is the mean energy of the middle 80% of its filled states, over all its element's atoms, and its marks are the means around their 10% and 90% points. Its count includes its share of the bonds, so a formally empty shell has one too.", "Energies are from the Fermi level, and states are counted down to −12 eV, or −17 for V 3d and Cr 3d. A shell may have gaps between its marks, so its centre is a mean and needn't be a level. Weight in a distant band can pull a mark far out, and the centre too.", "Densities of states are of both spins, and are converged to about 5%, except beside narrow peaks and in dips. Those at the Fermi level are averaged over about 0.1 eV, so beside a steep edge they take in its tail.", "The rest of the states lies in shells that aren't named, such as most elements' outer s, or in no orbital, as between the atoms. Most metals' empty p shells aren't projected on, so their neighbours' counts and shares take in part of that weight.", "The remaining notes are on the crystal's structure and ground state.", "r²SCAN puts the magnetic metals Cr, Fe and Co too low in energy beside many of their compounds, so one that has been made can seem unstable, most of all where that element is among its competing phases.", "r²SCAN can give a metal moments that are too large, or that the real one lacks, and can choose the wrong order."], "values": {"filled_shells": {"V 3d": {"electrons_per_atom": 3.9, "centre_eV": -1.84, "lower_mark_eV": -3.7, "upper_mark_eV": -0.4}, "Cr 3d": {"electrons_per_atom": 5.2, "centre_eV": -1.81, "lower_mark_eV": -3.4, "upper_mark_eV": -0.7}, "Ni 3d": {"electrons_per_atom": 8.7, "centre_eV": -2.7, "lower_mark_eV": -3.9, "upper_mark_eV": -1.2}}, "states_at_the_fermi_level_per_eV_per_atom": 0.7, "mean_states_per_eV_per_atom_in_ranges_from_the_fermi_level": {"−1.5 to 0 eV": 1.32, "−0.3 to 0 eV": 0.83, "0 to 0.3 eV": 0.64, "0 to 1.5 eV": 0.79}, "shares_at_the_fermi_level_percent": {"V 3d": 53, "Cr 3d": 19, "Ni 3d": 12, "the rest": 17}, "states_at_the_fermi_level_per_eV_per_atom_of_its_element": {"V 3d": 0.74, "Cr 3d": 0.4, "Ni 3d": 0.48}}, "structure": {"cell": {"a": 2.952, "c": 8.629}, "sites": [["V", "1a", 0, 0, 0], ["V", "2g", 0, 0, 0.3339], ["Cr", "2h", 0.5, 0.5, 0.1707], ["Ni", "1d", 0.5, 0.5, 0.5]], "relaxed_in": "r²SCAN", "starting_structure": "a calculated one from the Alexandria database"}, "ground_state": {"method": "r²SCAN", "program": "our DFT code", "energy_above_hull_meV_per_atom": 77, "magnetic_order": "ferrimagnetic"}, "notes_on_the_results": {"notes": ["Within 1.5 eV of the Fermi level the density of states, per eV and atom and averaged over about 0.1 eV, is highest (2.02) at −1.20 eV. Within 1.5 eV of the Fermi level it is lowest (0.58) at +1.30 eV."]}, "run_times": {"this_property": ["Our DFT code, r²SCAN single point with density of states (6 atoms, 576 k-points, 3,872-point k-mesh for the density of states, spin-polarised): 21 s on 16 vCPUs (AMD EPYC)."]}}